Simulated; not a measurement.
{"formula": "Y7AlS5", "space_group": "Cmcm", "property": "band gap", "method": {"name": "HSE06, without phonons or spin–orbit coupling", "program": "dft", "known_error": "In our tests HSE06 closed several narrow gaps, of up to 0.3 eV, and an optical one of 0.75 eV. A zero can also be false where the real crystal has a lower symmetry."}, "notes": ["The calculation keeps the crystal's symmetry, so it could miss a gap that needs orbitals or charges to order, or atoms to pair."], "values": {"band_gap_eV": 0.0}, "structure": {"cell": {"a": 3.904, "b": 13.023, "c": 23.396}, "sites": [["Y", "4c", 0, 0.4795, 0.25], ["Y", "8f", 0, 0.0941, 0.6131], ["Y", "8f", 0, 0.1805, 0.1745], ["Y", "8f", 0, 0.363, 0.5358], ["Al", "4c", 0, 0.8046, 0.25], ["S", "4a", 0, 0, 0], ["S", "8f", 0, 0.2739, 0.0703], ["S", "8f", 0, 0.4542, 0.6395]], "relaxed_in": "r²SCAN", "starting_structure": "a guess, made by putting other elements into another crystal's structure, and relaxing or resizing it with learned potentials"}, "ground_state": {"method": "r²SCAN", "program": "dft", "energy_above_hull_meV_per_atom": 1, "band_gap_eV": 0.0, "magnetic_order": "none"}, "run_times": {"this_property": ["HSE06 single point with band energies (26 atoms, 20 k-points, bands at 12 k-points): 24 s on 32 vCPUs (AMD EPYC)."]}}